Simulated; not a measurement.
{"formula": "CaPtCu", "space_group": "Imma", "property": "Bader charges", "method": {"name": "r²SCAN, with Bader's analysis of the density", "program": "our DFT code", "known_error": "In our tests on over 100 crystals, our DFT code's and VASP's mean charges of an element differed by 0.01 e in the median, and by about 0.3 e at most, in perchlorates, where our DFT code's match a calculation with all the electrons."}, "notes": ["A Bader charge is not an oxidation state: in a salt it's usually smaller, and in an alloy it also counts how the atoms share the space.", "Our own script averages the atoms' charges, and gives any maximum of the density on a bond between two like atoms of a non-metal or metalloid to those atoms.", "Electrons between the atoms, as in an electride, count as an atom's unless the density has a maximum there.", "The values leave out spin–orbit coupling."], "values": {"mean_charges_e": {"Ca": 1.35, "Pt": -1.2, "Cu": -0.15}, "mean_basin_volumes_Å3": {"Ca": 12.9, "Pt": 24.3, "Cu": 15.2}}, "structure": {"cell": {"a": 5.079, "b": 5.573, "c": 7.404}, "sites": [["Ca", "4e", 0, 0.25, 0.6244], ["Pt", "4a", 0, 0, 0], ["Cu", "4c", 0.25, 0.25, 0.25]], "relaxed_in": "r²SCAN", "starting_structure": "a calculated one from the Alexandria database"}, "ground_state": {"method": "r²SCAN", "program": "our DFT code", "energy_above_hull_meV_per_atom": 0, "magnetic_order": "none"}, "run_times": {"this_property": ["Our DFT code, r²SCAN single point with Bader charges (6 atoms, 10×10×10 k-mesh): 28 s on 4 vCPUs (AMD EPYC)."]}}